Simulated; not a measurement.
{"formula": "SrSiO3", "space_group": "Pm-3m", "property": "point defect", "of": {"defect": "O vacancy"}, "method": {"name": "DD-RSH-CAM supercell at one k-point, with the atoms held where r²SCAN left them after a search in PBEsol, and corrected for its size", "program": "VASP 6.6.1, with our DFT code for the band gap and the permittivities, and pydefect 0.10.1 for the correction", "known_error": "Seven anion vacancies' levels were 0.2 eV from measured ones on average."}, "notes": ["Charges from +2 to 0 were calculated, in a supercell of 80 atoms whose images lie 10.3 Å apart. There, at one mean-value k-point, away from Γ, VASP relaxed seven defect structures with PBEsol, and then, with r²SCAN, the best at each charge that the defect held. A relaxation stops, often at its first step in the second functional, once it is predicted to gain under 4 meV more in the first or 8 meV in the second, and that gain is counted. One that runs out of steps may have up to 50 meV left. The size correction (after Kumagai and Oba) uses a static permittivity of 21.", "The remaining notes are on the crystal's structure and ground state.", "The gap in r²SCAN is typically 20 to 30% too narrow, by our tests."], "caution": "Some of these results are doubtful; see the notes after them.", "structure": {"cell": {"a": 3.658}, "sites": [["Sr", "1a", 0, 0, 0], ["Si", "1b", 0.5, 0.5, 0.5], ["O", "3c", 0, 0.5, 0.5]], "relaxed_in": "r²SCAN", "starting_structure": "a calculated one from the Materials Project"}, "values": {"host_band_gap_eV": 6.14, "stable_charges": [2, 1, 0], "further_charges_may_be_stable": true, "transition_levels": [{"charges": "+2/+1", "above_valence_band_eV": 4.46, "below_conduction_band_eV": 1.68}, {"charges": "+1/0", "above_valence_band_eV": 4.61, "below_conduction_band_eV": 1.53}]}, "ground_state": {"method": "r²SCAN", "program": "our DFT code", "energy_above_hull_meV_per_atom": 278, "magnetic_order": "none"}, "notes_on_the_results": {"notes": ["VASP then ran DD-RSH-CAM on three of the defect's structures and on the perfect cell, with the atoms held. Those are the states that were stable in r²SCAN or might become so, and the hybrid hasn't tested any other charge. The valence-band top is the perfect cell's highest level, moved by r²SCAN's step from its k-point to the true top, and the gap of 6.1 eV is DD-RSH-CAM's by our DFT code. DD-RSH-CAM's share of exact exchange falls from 100% at short range to 27% at long range, which is the inverse of the crystal's electronic permittivity, and is half way between at 0.3 Å.", "As the Fermi level rises through the gap, the defect's charge goes from +2 to +1, then 0. (+2/+1) lies 4.46 eV above the valence-band top and 1.68 eV below the conduction-band bottom. (+1/0) lies 4.61 eV above the valence-band top and 1.53 eV below the conduction-band bottom. No negative state was found to be stable in the gap.", "Counting from the valence-band top, the study from r²SCAN's energies, in HSE06's gap of 4.7 eV, has (+2/+1) at 3.33 eV; (+1/0) at 3.58 eV. That puts (+2/+1) 1.39 eV and (+1/0) 1.14 eV below HSE06's conduction-band bottom.", "At a charge of +2, its 2 nearest Si (at first 1.83 Å away) move about 0.3 Å outwards. At a charge of +1, with one unpaired electron, its 2 nearest Si (at first 1.83 Å away) move about 0.15 Å outwards. At a charge of 0, its 2 nearest Si (at first 1.83 Å away) move about 0.05 Å outwards.", "No run was made at a negative charge, since the search stops where PBEsol shows no level of the defect's own for more electrons, so such a state isn't ruled out.", "The charge +1 is stable by only 0.08 eV, which is within this method's error, so it may not be stable at all. In our tests on nine oxides of Zn, Cd or main-group metals, DD-RSH-CAM's gap was always wider than the measured one, by 0.7 eV on average. So this gap may be too wide, and levels may lie nearer one edge or both than is given.", "The remaining notes are on the crystal's structure and ground state.", "The crystal lies 278 meV per atom above another structure of this formula, a measured one (COD 2006166) in space group C2/c."]}, "run_times": {"this_property": ["Our DFT code, r²SCAN DFPT permittivity and Born charges with their ground state (5 atoms, 256 k-points, further k-points of its own for the field's response): 7 s on 4 vCPUs (Intel Xeon Platinum 8259CL).", "Our DFT code, RPA@r²SCAN dielectric matrix at one q-point with its ground state (5 atoms, 3×3×3 k-mesh, 439 empty bands, 150 eV screening cutoff): 4 s on 4 vCPUs (AMD EPYC).", "Our DFT code, DD-RSH-CAM single point (5 atoms, 5×5×5 k-mesh): 7 s on 16 vCPUs (AMD EPYC).", "Our DFT code, DD-RSH-CAM's screened stand-in single point with band energies (5 atoms, 5×5×5 k-mesh, bands at 1 k-point): 9 s on 16 vCPUs (AMD EPYC).", "Our DFT code, r²SCAN single point (5 atoms, 256 k-points): 5 s on 4 vCPUs (Intel Xeon Platinum 8259CL).", "Our DFT code, HSE06 single point with band energies (5 atoms, 5×5×5 k-mesh, bands at 1 k-point): 6 s on 16 vCPUs (AMD EPYC).", "Our DFT code, r²SCAN single point with band energies (5 atoms, 500 k-points, bands at 4 k-points): 5 s on 4 vCPUs (AMD EPYC).", "Our DFT code, r²SCAN DFPT Γ-point phonons, permittivity and Born charges with their ground state (5 atoms, 256 k-points, further k-points of its own for the field's response): 11 s on 4 vCPUs (AMD EPYC).", "pydefect, finite-size charge corrections, 8 runs: 1 to 2 s each on 4 vCPUs, summing to 15 s.", "Its runs, timed or not, include those on the perfect crystal, and the semilocal search for the defect's structures."]}}